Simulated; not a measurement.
{"formula": "Ba2SrZn9", "space_group": "R-3m", "property": "electric field gradients and quadrupole couplings", "method": {"name": "r²SCAN", "program": "dft", "known_error": "In our tests on 74 crystals, 83 quadrupole couplings of various elements lay typically 10% from the measured ones, and within 25% four times in five, though small ones can be far off."}, "notes": ["The gradients are for atoms at rest. Vzz is the tensor's principal value of largest size. A coupling is the size of eQVzz/h, for the isotope's tabulated quadrupole moment Q (Stone, IAEA, INDC(NDS)-0833, 2021). A site's number counts its element's sites in the structure's order."], "caution": "Some of these results are doubtful; see the notes after them.", "values": {"sites": {"Ba": {"Vzz_1e21_V_per_m2": -2.41, "asymmetry": 0.0, "isotope": "137Ba", "quadrupole_coupling_size_MHz": 13.7, "highest_NQR_line_MHz": 6.87}, "Sr": {"Vzz_1e21_V_per_m2": 8.61, "asymmetry": 0.0, "isotope": "87Sr", "quadrupole_coupling_size_MHz": 63.5, "highest_NQR_line_MHz": 10.6}, "Zn1": {"Vzz_1e21_V_per_m2": -1.39, "asymmetry": 0.0, "Vzz_axis": "along c", "isotope": "67Zn", "quadrupole_coupling_size_MHz": 4.1, "highest_NQR_line_MHz": 1.23}, "Zn2": {"Vzz_1e21_V_per_m2": -2.45, "asymmetry": 0.0, "Vzz_axis": "along c", "isotope": "67Zn", "quadrupole_coupling_size_MHz": 7.23, "highest_NQR_line_MHz": 2.17}, "Zn3": {"Vzz_1e21_V_per_m2": -3.1, "asymmetry": 0.45, "Vzz_axis": "at 13° to its shortest bond (to Zn)", "isotope": "67Zn", "quadrupole_coupling_size_MHz": 9.15, "highest_NQR_line_MHz": 2.65}}}, "structure": {"cell": {"a": 6.316, "c": 23.334}, "sites": [["Ba", "6c", 0, 0, 0.1547], ["Sr", "3a", 0, 0, 0], ["Zn", "3b", 0, 0, 0.5], ["Zn", "6c", 0, 0, 0.3094], ["Zn", "18h", 0.1994, 0.8006, 0.2622]], "relaxed_in": "r²SCAN", "starting_structure": "a calculated one from the Alexandria database"}, "ground_state": {"method": "r²SCAN", "program": "dft", "energy_above_hull_meV_per_atom": 64, "magnetic_order": "none"}, "notes_on_the_results": {"notes": ["At Zn1, a coarser mesh of k-points changes the gradient by 7%.", "At Ba and Sr, a coarser mesh of k-points may change the gradient by up to a quarter, or by 0.04 × 10²¹ V/m² where it is small.", "The remaining notes are on the crystal's structure and ground state.", "The crystal's relaxation moved far from the starting structure."]}, "run_times": {"this_property": ["r²SCAN single point with electric field gradients (12 atoms, 700 k-points): 14 s on 16 vCPUs (Intel Xeon).", "r²SCAN single point with electric field gradients (12 atoms, 320 k-points): 33 s on 4 vCPUs (Intel Xeon).", "Together these used 5.9 vCPU-minutes."]}}